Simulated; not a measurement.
{"material": "amorphous SiO₂/largely crystalline HfO₂ with an oxide layer of 75% Ce and 25% Tc", "family": "dipole layers between amorphous silica and largely crystalline hafnia", "design": {"dopant": "Ce", "codopant": "Tc", "share": 25}, "added_cations_1e14_per_cm2": {"Ce": 5.44, "Tc": 1.81}, "method": "Learned potentials made this structure. NEP89 quenched the two films, and PET-MAD relaxed them, and then, with every mass set to 25 u, melted the middle of the stack at 5000 K, held it at 3200 K for 4.5 ps, cooled it to 1400 K in 9 ps and then to 100 K, and relaxed it. r²SCAN at 500 eV (PAW, Γ point, dipole correction) then relaxed it for up to 12 steps, towards 0.12 eV/Å. Atoms tagged 0 stayed where the potentials put them, and those tagged 2 moved as one body. The undoped stacks' and crystalline oxides' values were calculated beforehand in the DFT code, with the same PAW files. A threshold shift is the vacuum step of a blank, which is the same stack with a layer of HfO₂, less this stack's. In trials with Tc alone, no chain of bonds joined the silica to the hafnia in 8 of 11 cells. The shift of such a cell is that of two separate faces with the oxide between them, and not of a bonded gate stack.", "check_against_measurements": "This method missed its check: for six elements, differences between mean shifts were 0.32 V off, where 0.25 was allowed and predicting no change gives 0.44. That supports a large change's direction, and not its size. The other quantities are unchecked. No measured shift was compared for Ce. No measured shift was compared for Tc.", "limits": "There is no silicon channel, gate metal or fixed charge, and the layer was put at the interface by hand. The potentials have no explicit long-range electrostatics. PET-MAD's energies favour large dipoles more than r²SCAN's do, so it probably exaggerates differences between layers. The slab's free faces can set its gap. The melt's height is fixed by an assumed volume for each oxide, which the added thickness mostly repeats.", "note": "This is one small glass. Its step scatters from glass to glass by 0.6 to 1.2 V, depending on the layer, so only the mean of many is a prediction. A state's shares are as the DFT code divides it among the atoms, and another division would give other shares.", "zero_of_the_shifts": "The blank only adds HfO₂ to HfO₂, which should shift nothing, yet its vacuum step lies 0.26 ± 0.05 V from that of the stack with no layer, for an unknown cause. So the zero of these shifts is unsure by about that much, and those from the blank were mostly more negative than the measured ones.", "threshold_shift_of_all_cells_V": {"mean": -0.52, "standard_error": 0.061, "cells": 114, "mean_from_the_stack_with_no_layer": -0.253}, "r2SCAN": {"vacuum_step_hafnia_less_silica_eV": -1.43, "slab_gap_eV": 0.57, "highest_filled_state_shares": {"O": 0.95, "Si": 0.0, "Hf": 0.05, "Ce": 0.0, "Tc": 0.0}, "lowest_empty_state_shares": {"O": 0.47, "Si": 0.01, "Hf": 0.0, "Ce": 0.05, "Tc": 0.47}, "threshold_shift_V": -0.071, "largest_force_left_eV_per_angstrom": 0.085, "dopants": {"Ce": {"effective_coordination_number": 4.87, "oxygen_bond_angstrom": 2.221, "share_of_its_oxygens_on_Si": 0.38, "share_of_its_oxygens_on_Hf": 0.42}, "Tc": {"effective_coordination_number": 4.32, "oxygen_bond_angstrom": 1.766, "share_of_its_oxygens_on_Si": 0.33, "share_of_its_oxygens_on_Hf": 0.22}}, "Si_O_Si_bridges": 39, "oxygens_on_one_Si": 18, "O_O_bonds": 0}, "structure_from_the_learned_potentials": {"cell_angstrom": [10.5, 10.5, 30.0], "elements": "O Si O O O O Si O O O Si O O O Si O O Si O Si O Si O O O Si O Si Si O Si Si O O O O Si O O O O O Si O O O O O Si Si Si Si O O O O O O O O Si O O Si Si Si O O Si O Si O O Hf O Hf Hf Hf Hf O Hf O Hf Hf O O Hf O Hf O Hf O Hf O O Hf O O O Hf O Hf O O O O O O O O O O Hf O O O O O O O O O O O Hf Hf Hf O Hf O O Hf O O O O Hf O Hf O Hf O O O O O O Ce O Ce O O Ce O O O O O Ce O O Ce O O Tc Tc O O O Ce O", "tags": "010100001001101001000101011101000010001111011110110101011011111010010011112211221221121212112222111112212221122121222111122212211112121112222121111111111111111111111111111", "positions_angstrom": [[2.121, 7.28, 5.086], [6.839, 9.14, 9.587], [10.264, 1.556, 7.821], [3.59, 5.57, 10.451], [2.691, 8.242, 7.575], [8.355, 8.876, 6.64], [4.831, 10.38, 5.97], [0.05, 10.174, 5.86], [0.674, 0.314, 10.544], [6.27, 8.581, 8.208], [0.687, 0.964, 6.597], [3.267, 0.716, 9.756], [1.539, 2.565, 9.688], [10.127, 7.461, 5.457], [2.78, 0.406, 13.269], [0.096, 8.623, 7.873], [5.405, 4.219, 6.236], [5.118, 5.166, 10.046], [1.073, 3.748, 7.426], [0.381, 2.865, 8.58], [3.674, 9.359, 5.391], [9.98, 4.508, 10.777], [3.021, 3.514, 5.563], [7.96, 10.242, 9.312], [0.8, 4.905, 5.102], [7.619, 6.647, 11.216], [1.68, 3.806, 16.695], [3.051, 3.666, 17.517], [0.868, 6.426, 5.67], [6.152, 6.057, 10.923], [1.425, 3.586, 5.85], [3.498, 0.993, 8.192], [4.831, 1.484, 5.496], [4.603, 10.494, 7.562], [7.037, 6.718, 15.352], [6.742, 6.724, 6.479], [9.913, 8.779, 6.411], [4.023, 2.496, 7.794], [5.743, 1.44, 11.934], [2.024, 6.895, 12.253], [2.427, 1.523, 12.118], [8.877, 5.698, 10.876], [6.857, 8.356, 6.722], [6.64, 9.226, 15.245], [6.303, 1.815, 18.941], [9.757, 3.719, 9.371], [6.712, 9.535, 12.794], [1.055, 6.288, 7.288], [2.12, 6.196, 10.815], [8.078, 6.018, 16.408], [1.317, 7.613, 8.178], [6.591, 2.696, 11.309], [0.813, 2.128, 5.448], [2.936, 1.04, 14.756], [2.126, 0.716, 7.34], [7.722, 7.01, 12.822], [5.543, 3.641, 10.46], [6.137, 9.443, 5.726], [9.869, 3.559, 12.09], [1.608, 7.299, 9.713], [5.506, 10.347, 11.979], [9.477, 5.321, 16.057], [0.99, 5.044, 10.754], [5.452, 5.758, 6.849], [8.74, 2.932, 13.076], [3.242, 7.932, 6.058], [4.287, 6.706, 6.242], [9.552, 0.219, 15.554], [4.372, 2.923, 6.251], [5.309, 5.519, 8.456], [1.957, 1.27, 10.581], [1.624, 9.795, 13.358], [1.024, 1.056, 17.47], [7.775, 5.562, 19.384], [2.553, 3.357, 22.893], [4.303, 4.771, 23.379], [6.121, 3.085, 17.387], [9.594, 3.186, 20.699], [4.303, 10.018, 23.392], [6.057, 5.883, 23.098], [7.767, 0.45, 19.496], [9.552, 3.353, 22.897], [0.803, 4.768, 23.379], [2.53, 8.612, 20.746], [9.66, 9.52, 19.207], [2.553, 0.631, 23.096], [9.735, 8.301, 20.853], [4.302, 8.644, 24.864], [0.713, 0.444, 19.387], [7.799, 3.396, 24.852], [2.795, 0.532, 16.639], [5.599, 9.662, 10.507], [9.554, 2.102, 24.481], [2.552, 8.605, 22.909], [4.3, 3.399, 24.85], [0.804, 10.017, 23.392], [3.953, 9.286, 16.742], [4.046, 7.24, 20.574], [7.884, 4.492, 21.175], [4.406, 5.646, 19.365], [7.73, 9.683, 21.186], [7.805, 4.769, 23.382], [0.803, 6.203, 24.91], [0.929, 7.372, 20.609], [4.304, 0.96, 24.909], [6.05, 3.359, 22.895], [6.051, 8.606, 22.909], [7.744, 1.896, 21.042], [6.021, 4.329, 19.368], [0.804, 0.959, 24.911], [0.806, 3.397, 24.85], [6.04, 9.564, 19.215], [2.553, 7.35, 24.488], [4.178, 2.087, 20.853], [7.809, 6.203, 24.912], [9.553, 0.626, 23.101], [6.055, 0.631, 23.098], [3.756, 7.079, 17.852], [4.442, 4.493, 17.256], [8.274, 7.186, 17.574], [1.595, 9.314, 16.196], [9.554, 5.881, 23.094], [9.551, 8.602, 22.907], [4.303, 6.204, 24.908], [5.979, 2.879, 20.817], [7.802, 10.016, 23.394], [6.054, 2.107, 24.479], [2.767, 4.279, 19.051], [2.575, 3.289, 20.86], [8.672, 1.295, 12.963], [1.12, 7.298, 17.584], [2.554, 2.107, 24.478], [6.07, 6.901, 19.16], [2.552, 5.883, 23.094], [9.387, 4.349, 19.018], [3.641, 2.136, 17.557], [5.893, 8.394, 20.804], [7.804, 0.958, 24.914], [9.555, 7.349, 24.488], [0.803, 8.644, 24.864], [6.055, 7.352, 24.49], [1.074, 2.026, 20.513], [7.798, 8.643, 24.866], [8.118, 2.439, 17.03], [0.755, 4.372, 21.317], [5.92, 1.916, 15.798], [2.301, 9.691, 19.068], [9.796, 9.008, 16.805], [4.129, 10.118, 12.772], [7.72, 0.999, 15.269], [9.027, 3.055, 14.658], [4.264, 4.669, 21.218], [9.092, 0.298, 11.006], [9.755, 7.943, 15.1], [7.696, 7.99, 10.356], [7.261, 3.509, 12.599], [7.204, 4.918, 17.258], [9.682, 8.95, 12.068], [0.496, 8.065, 13.27], [9.457, 1.607, 19.27], [4.99, 7.507, 13.649], [9.999, 3.369, 16.795], [0.791, 9.874, 21.287], [7.721, 10.071, 17.412], [6.534, 7.955, 13.926], [2.538, 7.814, 16.753], [4.347, 9.619, 21.334], [7.829, 2.093, 10.496], [8.169, 7.122, 20.572], [6.125, 8.515, 17.374], [2.616, 6.944, 15.327]]}, "structure_after_r2SCAN": {"cell_angstrom": [10.5, 10.5, 30.0], "elements": "O Si O O O O Si O O O Si O O O Si O O Si O Si O Si O O O Si O Si Si O Si Si O O O O Si O O O O O Si O O O O O Si Si Si Si O O O O O O O O Si O O Si Si Si O O Si O Si O O Hf O Hf Hf Hf Hf O Hf O Hf Hf O O Hf O Hf O Hf O Hf O O Hf O O O Hf O Hf O O O O O O O O O O Hf O O O O O O O O O O O Hf Hf Hf O Hf O O Hf O O O O Hf O Hf O Hf O O O O O O Ce O Ce O O Ce O O O O O Ce O O Ce O O Tc Tc O O O Ce O", "tags": "010100001001101001000101011101000010001111011110110101011011111010010011112211221221121212112222111112212221122121222111122212211112121112222121111111111111111111111111111", "positions_angstrom": [[2.121, 7.28, 5.086], [6.802, 9.091, 9.616], [10.264, 1.556, 7.821], [3.446, 5.554, 10.387], [2.691, 8.242, 7.575], [8.355, 8.876, 6.64], [4.831, 10.38, 5.97], [0.05, 10.174, 5.86], [0.751, 0.266, 10.619], [6.27, 8.581, 8.208], [0.687, 0.964, 6.597], [3.292, 0.75, 9.765], [1.492, 2.569, 9.722], [10.127, 7.461, 5.457], [2.745, 0.582, 13.302], [0.096, 8.623, 7.873], [5.405, 4.219, 6.236], [4.979, 5.159, 10.016], [1.073, 3.748, 7.426], [0.381, 2.865, 8.58], [3.674, 9.359, 5.391], [9.888, 4.464, 10.784], [3.021, 3.514, 5.563], [7.872, 10.255, 9.506], [0.8, 4.905, 5.102], [7.478, 6.562, 11.137], [1.644, 4.14, 16.674], [3.0, 4.096, 17.516], [0.868, 6.426, 5.67], [5.98, 6.023, 10.974], [1.425, 3.586, 5.85], [3.498, 0.993, 8.192], [4.831, 1.484, 5.496], [4.603, 10.494, 7.562], [7.177, 6.662, 15.12], [6.742, 6.724, 6.479], [9.913, 8.779, 6.411], [4.023, 2.496, 7.794], [5.679, 1.402, 11.831], [1.993, 7.013, 12.235], [2.452, 1.654, 12.103], [8.701, 5.564, 10.877], [6.857, 8.356, 6.722], [6.946, 9.175, 15.264], [6.247, 2.139, 18.981], [9.747, 3.716, 9.351], [6.543, 9.513, 12.822], [1.055, 6.288, 7.288], [2.025, 6.224, 10.841], [8.07, 6.188, 16.423], [1.317, 7.613, 8.178], [6.446, 2.735, 11.25], [0.813, 2.128, 5.448], [2.982, 1.307, 14.733], [2.126, 0.716, 7.34], [7.666, 7.099, 12.698], [5.347, 3.627, 10.431], [6.137, 9.443, 5.726], [9.731, 3.443, 12.042], [1.508, 7.301, 9.726], [5.378, 10.335, 11.929], [9.467, 5.463, 16.184], [0.85, 5.103, 10.9], [5.452, 5.758, 6.849], [8.54, 3.001, 13.074], [3.242, 7.932, 6.058], [4.287, 6.706, 6.242], [9.542, 0.725, 15.87], [4.372, 2.923, 6.251], [5.309, 5.519, 8.456], [1.979, 1.284, 10.592], [1.524, 10.055, 13.466], [1.147, 1.577, 17.558], [7.717, 5.809, 19.429], [2.475, 3.7, 22.914], [4.225, 5.114, 23.4], [5.967, 3.401, 17.429], [9.566, 3.486, 20.724], [4.225, 10.361, 23.413], [5.979, 6.226, 23.12], [7.719, 0.784, 19.508], [9.474, 3.696, 22.918], [0.725, 5.112, 23.4], [2.442, 8.959, 20.776], [9.625, 9.851, 19.143], [2.474, 0.974, 23.117], [9.691, 8.673, 20.853], [4.224, 8.988, 24.885], [0.675, 0.786, 19.371], [7.721, 3.739, 24.873], [2.878, 0.963, 16.653], [5.512, 9.515, 10.54], [9.476, 2.446, 24.502], [2.474, 8.948, 22.93], [4.221, 3.742, 24.871], [0.726, 10.36, 23.413], [4.035, 9.767, 16.78], [3.972, 7.613, 20.587], [7.763, 4.791, 21.198], [4.344, 6.002, 19.398], [7.68, 9.972, 21.175], [7.727, 5.112, 23.403], [0.724, 6.546, 24.931], [0.879, 7.728, 20.634], [4.225, 1.303, 24.93], [5.972, 3.702, 22.916], [5.972, 8.949, 22.93], [7.718, 2.193, 21.047], [5.902, 4.634, 19.391], [0.726, 1.302, 24.932], [0.728, 3.74, 24.871], [5.945, 9.931, 19.265], [2.475, 7.693, 24.509], [4.103, 2.455, 20.856], [7.73, 6.546, 24.934], [9.475, 0.969, 23.122], [5.977, 0.974, 23.12], [3.782, 7.553, 17.905], [4.369, 4.962, 17.265], [8.172, 7.536, 17.366], [1.592, 9.789, 16.331], [9.476, 6.224, 23.116], [9.473, 8.946, 22.928], [4.225, 6.547, 24.929], [5.923, 3.198, 20.852], [7.724, 10.36, 23.415], [5.975, 2.45, 24.5], [2.692, 4.657, 19.058], [2.502, 3.655, 20.879], [8.415, 1.367, 13.029], [1.078, 7.632, 17.586], [2.476, 2.45, 24.499], [6.056, 7.248, 19.26], [2.474, 6.226, 23.115], [9.307, 4.602, 19.038], [3.712, 2.601, 17.568], [5.756, 8.774, 20.862], [7.725, 1.301, 24.935], [9.476, 7.692, 24.509], [0.725, 8.987, 24.885], [5.977, 7.695, 24.511], [1.0, 2.37, 20.521], [7.72, 8.986, 24.887], [7.954, 2.795, 17.03], [0.672, 4.708, 21.327], [5.766, 2.156, 15.872], [2.233, 9.973, 19.042], [9.704, 9.286, 16.744], [4.029, 10.178, 12.787], [7.604, 1.304, 15.363], [8.825, 3.272, 14.627], [4.163, 5.042, 21.238], [9.113, 0.586, 10.979], [9.852, 8.278, 15.006], [7.641, 7.839, 10.219], [7.075, 3.569, 12.548], [7.086, 5.26, 17.321], [9.424, 9.21, 12.057], [0.435, 8.331, 13.057], [9.416, 1.929, 19.199], [5.049, 7.611, 13.853], [9.996, 3.459, 16.872], [0.732, 10.25, 21.281], [7.568, 10.376, 17.433], [6.648, 8.013, 13.931], [2.489, 8.282, 16.872], [4.26, 9.997, 21.347], [7.716, 2.248, 10.424], [8.325, 7.362, 20.45], [6.016, 8.847, 17.491], [2.662, 7.481, 15.412]]}, "run_times": ["melt and quench of 2 cells with the learned potential PET-MAD, 64 runs (171 atoms): 2,659 to 7,281 s each on 4 vCPUs (AMD EPYC, Intel Xeon).", "r²SCAN relaxation, 127 runs (171 atoms): 703 to 15,956 s each on 16 vCPUs (AMD EPYC, Intel Xeon).", "HSE06 single point, 4 runs (171 atoms): 905 to 3,491 s each on 16 vCPUs (AMD EPYC, Intel Xeon).", "r²SCAN relaxation, with no result as it passed its time limit: 21,604 s on 16 vCPUs (AMD EPYC)."]}